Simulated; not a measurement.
{"series": "Ions by the loss of Cl from MoH2Clₙ, in the gas", "what_changes": "the number of Cl ligands, n", "about": "These values are gathered from the members' own records, and the series may have further members that aren't given here. A pair of members is compared in the methods that have both. The methods disagree on it if two put it in opposite orders, each by more than any stated margin, and it's otherwise too close to tell if one is within that margin. Signs are counted likewise. A percentage is null where the mean size is within the margin. Agreement between methods doesn't show that they're right.", "quantities": [{"quantity": "the threshold at 0 K of dissociative attachment, with the electron on what is lost, in eV", "methods_and_checks": ["A threshold is the least energy that an electron has to bring for the parts at rest, with no barrier or resonance calculated, and a negative one means that the step gives out energy. Single points in PySCF, in a triple-zeta basis with diffuse functions (quadruple zeta for CCSD(T)), on ωB97X-D3(BJ) structures, with a shared spin–orbit shift and, unless the value is vertical, zero-point energy. A member may never have been made. Each ion has the lowest form that any start reached. Other isomers weren't searched for, and may lie lower. Thresholds of attachment aren't checked against measurements."], "members": [{"member": "e⁻ + MoH2Cl → MoH2 + Cl⁻", "ωB97M-V": 0.39, "PBE0-D3(BJ)": 0.39, "r²SCAN-D4": 0.44, "B2GP-PLYP-D3(BJ)": 0.47, "CCSD(T)": 0.39}, {"member": "e⁻ + MoH2Cl2 → MoH2Cl + Cl⁻", "ωB97M-V": 0.36, "PBE0-D3(BJ)": 0.44, "r²SCAN-D4": 0.53, "B2GP-PLYP-D3(BJ)": 0.52, "CCSD(T)": 0.45}, {"member": "e⁻ + MoH2Cl3 → MoH2Cl2 + Cl⁻", "ωB97M-V": -0.37, "PBE0-D3(BJ)": -0.21, "r²SCAN-D4": -0.19, "B2GP-PLYP-D3(BJ)": -0.15, "CCSD(T)": -0.22}, {"member": "e⁻ + MoH2Cl4 → MoH2Cl3 + Cl⁻", "ωB97M-V": -1.86, "PBE0-D3(BJ)": -1.6, "r²SCAN-D4": -1.42, "B2GP-PLYP-D3(BJ)": -1.44, "CCSD(T)": -1.59}], "agreement": {"margin": 0.05, "all methods": {"on_each_member's_sign": {"agree": 4, "disagree": 0}, "on_each_pair's_order": {"agree": 5, "disagree": 0, "too_close_to_tell": 1}}, "PBE0-D3(BJ) against ωB97M-V": {"on_each_member's_sign": {"agree": 4, "disagree": 0}, "on_each_pair's_order": {"agree": 5, "disagree": 0, "too_close_to_tell": 1}, "mean_difference": 0.125, "mean_absolute_difference_as_percent_of_the_mean_size": 16.8, "mean_absolute_difference_in_changes_between_members_as_percent_of_their_mean_size": 11.5}, "r²SCAN-D4 against ωB97M-V": {"on_each_member's_sign": {"agree": 4, "disagree": 0}, "on_each_pair's_order": {"agree": 5, "disagree": 0, "too_close_to_tell": 1}, "mean_difference": 0.21, "mean_absolute_difference_as_percent_of_the_mean_size": 28.2, "mean_absolute_difference_in_changes_between_members_as_percent_of_their_mean_size": 15.8}, "B2GP-PLYP-D3(BJ) against ωB97M-V": {"on_each_member's_sign": {"agree": 4, "disagree": 0}, "on_each_pair's_order": {"agree": 5, "disagree": 0, "too_close_to_tell": 1}, "mean_difference": 0.22, "mean_absolute_difference_as_percent_of_the_mean_size": 29.5, "mean_absolute_difference_in_changes_between_members_as_percent_of_their_mean_size": 14.4}, "CCSD(T) against ωB97M-V": {"on_each_member's_sign": {"agree": 4, "disagree": 0}, "on_each_pair's_order": {"agree": 5, "disagree": 0, "too_close_to_tell": 1}, "mean_difference": 0.128, "mean_absolute_difference_as_percent_of_the_mean_size": 17.1, "mean_absolute_difference_in_changes_between_members_as_percent_of_their_mean_size": 11.6}}}, {"quantity": "the threshold at 0 K of dissociative ionisation, in eV", "methods_and_checks": ["A threshold is the least energy that an electron has to bring for the parts at rest, with no barrier or resonance calculated, and a negative one means that the step gives out energy. Single points in PySCF, in a triple-zeta basis with diffuse functions (quadruple zeta for CCSD(T)), on ωB97X-D3(BJ) structures, with a shared spin–orbit shift and, unless the value is vertical, zero-point energy. A member may never have been made. Each ion has the lowest form that any start reached. Other isomers weren't searched for, and may lie lower. The check that follows covers only the members that are marked as within it. On 16 measured thresholds of dissociative ionisation (of halomethanes, three hydrides and three carbonyls), ωB97M-V is off by a mean of 0.25 eV (2.1%), which passes the limit of 3% that was set beforehand, as do its trends."], "members": [{"member": "e⁻ + MoH2Cl → MoH2⁺ (rearranged) + Cl + 2 e⁻", "note": "MoH2⁺ has 1 new H–H contact at a bonding distance (0.77 Å). So this value isn't comparable with an intact ion's.", "ωB97M-V": 10.97, "PBE0-D3(BJ)": 11.03, "r²SCAN-D4": 11.34, "B2GP-PLYP-D3(BJ)": 10.94, "CCSD(T)": 10.93}, {"member": "e⁻ + MoH2Cl2 → MoH2Cl⁺ (rearranged) + Cl + 2 e⁻", "note": "MoH2Cl⁺ has 1 new H–H contact at a bonding distance (0.78 Å). So this value isn't comparable with an intact ion's.", "ωB97M-V": 11.98, "PBE0-D3(BJ)": 12.01, "r²SCAN-D4": 12.31, "B2GP-PLYP-D3(BJ)": 12.02, "CCSD(T)": 12.02}, {"member": "e⁻ + MoH2Cl3 → MoH2Cl2⁺ (rearranged) + Cl + 2 e⁻", "note": "MoH2Cl2⁺ has 1 new H–H contact at a bonding distance (0.79 Å). So this value isn't comparable with an intact ion's. The methods disagree on the spin of MoH2Cl2⁺: the doublet is lower in r²SCAN-D4, by up to 0.07 eV. The relaxed MoH2Cl2⁺ is taken as the quartet in every method.", "ωB97M-V": 11.94, "PBE0-D3(BJ)": 11.97, "r²SCAN-D4": 12.16, "B2GP-PLYP-D3(BJ)": 12.03, "CCSD(T)": 12.05}, {"member": "e⁻ + MoH2Cl4 → MoH2Cl3⁺ (rearranged) + Cl + 2 e⁻", "note": "MoH2Cl3⁺ has 1 new H–H contact at a bonding distance (0.80 Å). So this value isn't comparable with an intact ion's.", "ωB97M-V": 10.16, "PBE0-D3(BJ)": 10.27, "r²SCAN-D4": 10.48, "B2GP-PLYP-D3(BJ)": 10.42, "CCSD(T)": 10.41}], "agreement": {"margin": 0.05, "all methods": {"on_each_member's_sign": {"agree": 4, "disagree": 0}, "on_each_pair's_order": {"agree": 5, "disagree": 0, "too_close_to_tell": 1}}, "PBE0-D3(BJ) against ωB97M-V": {"on_each_member's_sign": {"agree": 4, "disagree": 0}, "on_each_pair's_order": {"agree": 5, "disagree": 0, "too_close_to_tell": 1}, "mean_difference": 0.0575, "mean_absolute_difference_as_percent_of_the_mean_size": 0.5, "mean_absolute_difference_in_changes_between_members_as_percent_of_their_mean_size": 4.2}, "r²SCAN-D4 against ωB97M-V": {"on_each_member's_sign": {"agree": 4, "disagree": 0}, "on_each_pair's_order": {"agree": 5, "disagree": 0, "too_close_to_tell": 1}, "mean_difference": 0.31, "mean_absolute_difference_as_percent_of_the_mean_size": 2.8, "mean_absolute_difference_in_changes_between_members_as_percent_of_their_mean_size": 7.2}, "B2GP-PLYP-D3(BJ) against ωB97M-V": {"on_each_member's_sign": {"agree": 4, "disagree": 0}, "on_each_pair's_order": {"agree": 5, "disagree": 0, "too_close_to_tell": 1}, "mean_difference": 0.09, "mean_absolute_difference_as_percent_of_the_mean_size": 0.9, "mean_absolute_difference_in_changes_between_members_as_percent_of_their_mean_size": 14.3}, "CCSD(T) against ωB97M-V": {"on_each_member's_sign": {"agree": 4, "disagree": 0}, "on_each_pair's_order": {"agree": 5, "disagree": 0, "too_close_to_tell": 1}, "mean_difference": 0.09, "mean_absolute_difference_as_percent_of_the_mean_size": 1.0, "mean_absolute_difference_in_changes_between_members_as_percent_of_their_mean_size": 14.6}}}, {"quantity": "the threshold at 0 K of dissociative attachment, with the electron on what remains, in eV", "methods_and_checks": ["A threshold is the least energy that an electron has to bring for the parts at rest, with no barrier or resonance calculated, and a negative one means that the step gives out energy. Single points in PySCF, in a triple-zeta basis with diffuse functions (quadruple zeta for CCSD(T)), on ωB97X-D3(BJ) structures, with a shared spin–orbit shift and, unless the value is vertical, zero-point energy. A member may never have been made. Each ion has the lowest form that any start reached. Other isomers weren't searched for, and may lie lower. Thresholds of attachment aren't checked against measurements."], "members": [{"member": "e⁻ + MoH2Cl → MoH2⁻ + Cl", "ωB97M-V": 2.96, "PBE0-D3(BJ)": 2.92, "r²SCAN-D4": 3.04, "B2GP-PLYP-D3(BJ)": 3.04, "CCSD(T)": 2.84}, {"member": "e⁻ + MoH2Cl2 → MoH2Cl⁻ + Cl", "ωB97M-V": 1.99, "PBE0-D3(BJ)": 2.03, "r²SCAN-D4": 2.22, "B2GP-PLYP-D3(BJ)": 2.13, "CCSD(T)": 1.93}, {"member": "e⁻ + MoH2Cl3 → MoH2Cl2⁻ + Cl", "ωB97M-V": 0.74, "PBE0-D3(BJ)": 0.94, "r²SCAN-D4": 1.11, "B2GP-PLYP-D3(BJ)": 1.01, "CCSD(T)": 0.84}, {"member": "e⁻ + MoH2Cl4 → MoH2Cl3⁻ + Cl", "note": "CCSD(T) is unsure, since its triples move it by 0.76 eV for this value.", "ωB97M-V": -0.98, "PBE0-D3(BJ)": -0.65, "r²SCAN-D4": -0.36, "B2GP-PLYP-D3(BJ)": -0.46, "CCSD(T)": -0.71}], "agreement": {"margin": 0.05, "all methods": {"on_each_member's_sign": {"agree": 4, "disagree": 0}, "on_each_pair's_order": {"agree": 6, "disagree": 0}}, "PBE0-D3(BJ) against ωB97M-V": {"on_each_member's_sign": {"agree": 4, "disagree": 0}, "on_each_pair's_order": {"agree": 6, "disagree": 0}, "mean_difference": 0.132, "mean_absolute_difference_as_percent_of_the_mean_size": 9.1, "mean_absolute_difference_in_changes_between_members_as_percent_of_their_mean_size": 9.7}, "r²SCAN-D4 against ωB97M-V": {"on_each_member's_sign": {"agree": 4, "disagree": 0}, "on_each_pair's_order": {"agree": 6, "disagree": 0}, "mean_difference": 0.325, "mean_absolute_difference_as_percent_of_the_mean_size": 19.5, "mean_absolute_difference_in_changes_between_members_as_percent_of_their_mean_size": 13.5}, "B2GP-PLYP-D3(BJ) against ωB97M-V": {"on_each_member's_sign": {"agree": 4, "disagree": 0}, "on_each_pair's_order": {"agree": 6, "disagree": 0}, "mean_difference": 0.253, "mean_absolute_difference_as_percent_of_the_mean_size": 15.1, "mean_absolute_difference_in_changes_between_members_as_percent_of_their_mean_size": 11.1}, "CCSD(T) against ωB97M-V": {"on_each_member's_sign": {"agree": 4, "disagree": 0}, "on_each_pair's_order": {"agree": 6, "disagree": 0}, "mean_difference": 0.0475, "mean_absolute_difference_as_percent_of_the_mean_size": 8.2, "mean_absolute_difference_in_changes_between_members_as_percent_of_their_mean_size": 10.2}}}]}